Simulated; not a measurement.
{"formula": "KMo2O6F", "space_group": "C2/c", "property": "spin–orbit splittings at the band edges", "method": {"name": "r²SCAN with spin–orbit coupling", "program": "dft", "known_error": "In our tests on 11 semiconductors with no atom heavier than tellurium, r²SCAN's split-off energies were typically 5% under the measured ones (in Carrier and Wei, arXiv:cond-mat/0403409), while its gaps are usually too narrow, and its spin splittings have had only one test against measurement (Sakano et al., arXiv:1205.3005)."}, "notes": ["The bands, and so the gap, were made self-consistent with spin–orbit coupling, with no atom moved.", "The crystal has an inversion, which with time reversal keeps every level twofold, so no band's spins are split.", "Coordinates of k are in the reciprocal axes of the conventional cell.", "The remaining notes are on the crystal's structure and ground state.", "In a wide-gap oxide of Ti, V, Nb, Ta, Mo or W, the gap in r²SCAN is typically 0 to 15% below the measured edge of absorption, by our tests."], "structure": {"cell": {"a": 10.885, "b": 9.826, "c": 5.759, "beta": 116.8}, "sites": [["K", "4e", 0, 0.2105, 0.25], ["Mo", "8f", 0.2116, 0.3941, 0.8726], ["O", "8f", 0.1307, 0.0338, 0.9913], ["O", "8f", 0.1398, 0.4762, 0.5558], ["O", "8f", 0.2495, 0.2736, 0.2096], ["F", "4e", 0, 0.6805, 0.25]], "relaxed_in": "r²SCAN", "starting_structure": "a calculated one from the Alexandria database"}, "values": {"r²SCAN_gap_without_the_coupling_eV": 3.2, "r²SCAN_gap_with_the_coupling_eV": 3.2, "valence_top_at": "Γ", "conduction_bottom_at": "near k = (0.54, 0, 0.13)", "valence_spin_splitting_meV": 0, "valence_spin_splitting_coefficient_α_eV_Å": 0, "conduction_spin_splitting_meV": 0, "conduction_spin_splitting_coefficient_α_eV_Å": 0}, "ground_state": {"method": "r²SCAN", "program": "dft", "energy_above_hull_meV_per_atom": 19, "magnetic_order": "none"}, "notes_on_the_results": {"notes": ["Without the coupling, neither edge is a threefold level that lies clear of the other bands, so no split-off energy is given."]}, "run_times": {"this_property": ["r²SCAN+SOC single point with band energies (20 atoms, 36 k-points, with a search for the band edges over many further k-points): 9 s on 16 vCPUs (AMD EPYC)."]}}